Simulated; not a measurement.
{"formula": "BaPtIn2", "space_group": "Cmcm", "property": "relaxed structure and formation energy", "method": {"name": "r²SCAN", "program": "our DFT code", "known_error": "On alloys and other crystals with few anions or none in our tests, it missed measured formation enthalpies by 0.05 eV per atom and volumes by 1.5% on average."}, "notes": ["A learned potential took the relaxation's first steps, and DFT finished it. No distortion of lower symmetry was looked for, except any that an order of spins or orbitals brings, so the crystal may be unstable against one.", "The values with spin–orbit coupling rest on a further run, with no atom moved. All the others leave it out. In our tests on six compounds, our DFT code and VASP differed by 0.01 eV per atom on average in the coupling's effect on the formation energy.", "The hull is built from a list of measured and predicted phases of these elements, in the same method. Most of those were relaxed by a learned potential and then loosely by DFT, which in a few left the potential's cell as it was.", "In our tests the cohesive energies of 22 transition metals missed by 0.4 eV per atom on average, and a compound carries its elements' errors in proportion.", "The states at the Fermi level are averaged over about 0.1 eV.", "The formation energy is relative to bcc Ba, fcc Pt and tetragonal In.", "Our list of phases has no other structure of this formula, so none was compared."], "structure": {"cell": {"a": 4.532, "b": 11.838, "c": 8.077}, "sites": [["Ba", "4c", 0, 0.0499, 0.25], ["Pt", "4c", 0, 0.7751, 0.25], ["In", "8f", 0, 0.3335, 0.057]], "relaxed_in": "r²SCAN", "before_relaxation": {"source": "a calculated one from the Materials Project", "space_group": "Cmcm", "cell": {"a": 4.527, "b": 12.005, "c": 8.073}, "sites": [["Ba", "4c", 0, 0.0495, 0.25], ["Pt", "4c", 0, 0.7748, 0.25], ["In", "8f", 0, 0.3323, 0.0572]]}}, "values": {"formation_energy_eV_per_atom": -0.779, "energy_above_hull_meV_per_atom": 0, "cohesive_energy_eV_per_atom": 3.91, "band_gap_eV": 0.0, "states_at_fermi_level_per_eV_per_atom": 0.41, "unenhanced_sommerfeld_coefficient_mJ_per_K2_per_mol_of_atoms": 0.96, "density_g_per_cm3": 8.62, "volume_Å3_per_atom": 27.08, "magnetic_order": "none", "formation_energy_with_spin_orbit_eV_per_atom": -0.764, "band_gap_with_spin_orbit_eV": 0.0, "states_at_fermi_level_with_spin_orbit_per_eV_per_atom": 0.4, "dimensions_of_bonding": 3, "is_polar": false, "nearest_neighbours_Å": {"Pt–In": 2.79, "Ba–Pt": 3.25}, "neighbours": {"Ba": "3 Pt (1 at 3.25 and 2 at 3.50 Å), 10 In (4 at 3.63, 2 at 3.70 and 4 at 3.76 Å) and 2 Ba at 4.21 Å", "Pt": "6 In (2 at 2.79 and 4 at 2.84 Å) and 3 Ba (1 at 3.25 and 2 at 3.50 Å)", "In": "3 Pt (1 at 2.79 and 2 at 2.84 Å), 3 In (1 at 3.12 and 2 at 3.15 Å) and 5 Ba (2 at 3.63, 1 at 3.70 and 2 at 3.76 Å)"}, "lowest_mixture_of_other_formulas": [{"formula": "Ba3Pt4In4", "space_group": "Immm", "share_of_atoms": 0.362, "formation_energy_eV_per_atom": -0.833, "structure_is_from": "OQMD"}, {"formula": "Ba4Pt9In13", "space_group": "P-6m2", "share_of_atoms": 0.342, "formation_energy_eV_per_atom": -0.765, "structure_is_by_analogy": true}, {"formula": "BaIn2", "space_group": "Imma", "share_of_atoms": 0.296, "formation_energy_eV_per_atom": -0.655, "structure_is_from": "the Materials Project"}], "energy_above_that_mixture_meV_per_atom": -21}, "notes_on_the_results": {"notes": ["The relaxed crystal is itself among the listed phases, one from the Materials Project, and the Materials Project or the COD lists a sample in its space group.", "No moments survive from a start with parallel spins."]}, "run_times": {"relaxation_and_ground_state": ["Our DFT code, r²SCAN single point, 4 runs (8 atoms): from 5 s (162 k-points, light settings) to 16 s (162 k-points, spin-polarised, light settings) on 4 vCPUs (AMD EPYC), summing to 48 s.", "Our DFT code, r²SCAN relaxation, 2 runs (8 atoms): 22 s (480 k-points, 5 steps) and 42 s (192 k-points, 8 steps) on 16 vCPUs (AMD EPYC).", "Our DFT code, r²SCAN single point with band energies (8 atoms, 240 k-points, bands at 172 k-points): 17 s on 16 vCPUs (AMD EPYC).", "Our DFT code, r²SCAN single point with density of states (8 atoms, 96 k-points, 768-point k-mesh for the density of states): 8 s on 16 vCPUs (AMD EPYC).", "Our DFT code, r²SCAN+SOC single point with density of states (8 atoms, 96 k-points, 768-point k-mesh for the density of states): 74 s on 16 vCPUs (AMD EPYC).", "Together these used 47 vCPU-minutes."]}}